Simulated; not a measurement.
{"formula": "Li2CN2", "space_group": "I4/mmm", "property": "Seebeck coefficient against doping and temperature", "of": {"carriers": "electrons"}, "method": {"name": "Boltzmann equation at a constant relaxation time, on HSE06's bands with spin–orbit coupling, as our own script fitted them to its levels and r²SCAN's", "program": "The DFT code and BoltzTraP2 26.3.1", "known_error": "In our only tests with gaps over 1 eV in r²SCAN, on three oxides and TiCoSb, whose gaps reach 2.2 eV, it fell short of all 14 measured coefficients, typically by a third."}, "notes": ["BoltzTraP2 interpolated the bands from 192 k-points that symmetry leaves distinct, and misses further points near the edges by about 1 meV.", "Each mass is that of one parabolic band with as many electrons and the same conductivity or Seebeck coefficient.", "The values without an axis are for grains of all orientations side by side.", "While one sign of carrier conducts, the coefficient depends on how the relaxation time changes with energy, and not on its length. The second set of values has scattering in proportion to the density of states, which in doped crystals missed measurements by more, nearly always falling short, and sometimes had the wrong sign.", "Doping only moves the Fermi level in the static crystal's bands, which is crude at 10²¹ per cm³. Phonon drag and polarons are left out, and whether the crystal can be so doped or so heated isn't calculated.", "The remaining notes are on the crystal's structure and ground state.", "The gap in r²SCAN is typically 20 to 30% too narrow, by our tests."], "caution": "The crystal's structure or ground state is in some doubt; see the notes after the results.", "values": {"net_doping_per_cm3": [1e+18, 1e+19, 1e+20, 1e+21], "seebeck_coefficient_microvolt_per_K": {"300 K": [-475, -280, -112, -35], "600 K": [-571, -374, -189, -65], "900 K": [-631, -433, -242, -91]}, "seebeck_coefficient_with_scattering_by_density_of_states_microvolt_per_K": {"300 K": [-423, -232, -77, -25], "600 K": [-515, -318, -137, -45], "900 K": [-570, -372, -184, -67]}, "seebeck_coefficient_by_axis_microvolt_per_K": {"a": {"300 K": [-476, -281, -114, -37], "600 K": [-573, -376, -192, -68], "900 K": [-634, -436, -246, -94]}, "c": {"300 K": [-467, -272, -102, -2], "600 K": [-549, -351, -162, -13], "900 K": [-591, -393, -198, -29]}}, "conductivity_over_relaxation_time_1e18_per_ohm_m_s": {"300 K": [0.039, 0.39, 3.8, 35], "600 K": [0.038, 0.38, 3.8, 34], "900 K": [0.037, 0.37, 3.7, 34]}, "conductivity_over_relaxation_time_by_axis_1e18_per_ohm_m_s": {"a": {"300 K": [0.052, 0.52, 5.2, 50], "600 K": [0.052, 0.52, 5.1, 50], "900 K": [0.051, 0.51, 5.1, 49]}, "c": {"300 K": [0.012, 0.12, 1.1, 4.5], "600 K": [0.01, 0.1, 0.97, 4.3], "900 K": [0.0088, 0.088, 0.82, 4.0]}}, "fermi_level_above_the_conduction_band_bottom_eV": {"300 K": [-0.08, -0.01, 0.08, 0.35], "600 K": [-0.21, -0.09, 0.06, 0.35], "900 K": [-0.37, -0.19, 0.01, 0.34]}, "conductivity_mass_in_electron_masses": {"300 K": [0.72, 0.73, 0.74, 0.81], "600 K": [0.74, 0.74, 0.75, 0.82], "900 K": [0.76, 0.76, 0.77, 0.83]}, "seebeck_mass_in_electron_masses": {"300 K": [0.87, 0.87, 0.89, 1.2], "600 K": [0.91, 0.92, 0.94, 1.1], "900 K": [0.96, 0.97, 0.99, 1.1]}, "highest_power_factor_over_relaxation_time_1e10_W_per_m_K2_s": {"300 K": 4.8, "600 K": 16, "900 K": 30}, "doping_at_that_power_factor_per_cm3": {"300 K": 9e+19, "600 K": 6e+20, "900 K": 6e+20}, "seebeck_coefficient_at_that_power_factor_microvolt_per_K": {"300 K": -122, "600 K": -89, "900 K": -121}, "with_a_coefficient_of_at_least_100_microvolt_per_K": {"highest_power_factor_over_relaxation_time_1e10_W_per_m_K2_s": {"600 K": 16}, "doping_at_that_power_factor_per_cm3": {"600 K": 4e+20}, "seebeck_coefficient_at_that_power_factor_microvolt_per_K": {"600 K": -101}}, "gap_of_these_bands_eV": 4.89}, "structure": {"cell": {"a": 3.656, "c": 8.705}, "sites": [["Li", "4d", 0, 0.5, 0.25], ["C", "2a", 0, 0, 0], ["N", "4e", 0, 0, 0.141]], "relaxed_in": "r²SCAN", "starting_structure": "a measured one from the Crystallography Open Database"}, "ground_state": {"method": "r²SCAN", "program": "dft", "energy_above_hull_meV_per_atom": 0, "magnetic_order": "none"}, "notes_on_the_results": {"notes": ["The bands are r²SCAN's, corrected by a fit to HSE06's own levels at 60 k-points. Near the edges the fit misses a point that is left out of it by about 1 meV, on average.", "The bands have a gap of 4.89 eV, against a gap of 4.05 eV in r²SCAN with spin–orbit coupling.", "Within 0.3 eV of their bottom, the conduction bands have minima at the zone-boundary point k = (0, 0, 1) (one valley). Here k is in the reciprocal axes of the conventional cell. Valleys with a barrier of under 15 meV between them count as one.", "The highest power factor is sought among the dopings of 10¹⁷ to 10²¹ per cm³ that give the coefficient the carriers' own sign, and leave the Fermi level within 0.5 eV of the gap. At 600 K its coefficient is under 100 μV/K in size, so the carriers' own conduction of heat would leave a poor thermoelectric.", "The remaining notes are on the crystal's structure and ground state.", "Learned potentials relaxed some other structures of this formula and put them higher, and DFT didn't calculate them, so one may still be lower."]}, "run_times": {"this_property": ["r²SCAN+SOC single point with band energies, 5 runs (5 atoms, 147 k-points): from 6 s (bands at 12 k-points) to 11 s (bands at 103 k-points) on 4 vCPUs (AMD EPYC), summing to 38 s.", "Gaussian-process model of a hybrid's correction to the bands, 3 runs: 1 s each on 4 vCPUs (AMD EPYC), summing to 3 s.", "HSE06+SOC single point with band energies, 2 runs (5 atoms, 75 k-points, light settings): 10 s (bands at 28 k-points) and 13 s (bands at 20 k-points) on 16 vCPUs (AMD EPYC).", "BoltzTraP2, band interpolation and Boltzmann transport (5 atoms, 3 bands, 192 irreducible k-points): 6 s on 4 vCPUs (AMD EPYC).", "BoltzTraP2, band interpolation and search for valleys (5 atoms, 3 bands, 192 irreducible k-points): 4 s on 4 vCPUs (AMD EPYC).", "Together these used 9.5 vCPU-minutes."]}}